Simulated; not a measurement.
{"formula": "CsCaPmCl6", "space_group": "P-31c", "property": "band gap", "method": {"name": "HSE06, without phonons or spin–orbit coupling", "program": "our DFT code"}, "notes": ["HSE06's band edges were sought on its k-mesh, at points where the ground state's bands lie at or near their edges, and where its own levels pointed to a narrower gap. So a place that symmetry doesn't fix is usually taken from those bands, and is only rough.", "Real 4f levels can lie within the gap, and absorb light below it.", "Coordinates of k are in the reciprocal axes of the conventional cell.", "The remaining notes are on the crystal's structure and ground state.", "Pm is calculated as trivalent, with its 4f electrons held in the core, so their moment and levels are left out. Its PAW file is pslibrary's, regenerated with an added f projector that was set by agreement with VASP."], "values": {"band_gap_eV": 6.74, "gap_type": "indirect", "valence_top_at": "Γ", "conduction_bottom_at": "near k = (0.27, 0.27, 0.33)", "least_direct_gap_eV": 6.77, "least_direct_gap_at": "near k = (0.67, −0.33, 0.22)"}, "structure": {"cell": {"a": 7.191, "c": 14.359}, "sites": [["Cs", "2b", 0, 0, 0], ["Ca", "2c", "1/3", "2/3", 0.25], ["Pm", "2d", "2/3", "1/3", 0.25], ["Cl", "12i", 0.0006, 0.3867, 0.641]], "relaxed_in": "r²SCAN+rVV10", "starting_structure": "a calculated one from the Alexandria database"}, "ground_state": {"method": "r²SCAN+rVV10", "program": "our DFT code", "energy_above_hull_meV_per_atom": 66, "band_gap_eV": 5.84, "magnetic_order_without_4f_moments": "none"}, "notes_on_the_results": {"on_the_method": {"known_error": "In our tests on 19 halides to which it gave over 6 eV, HSE06 was 2 eV narrower than the measured gap on average."}}, "run_times": {"this_property": ["Our DFT code, HSE06 single point with band energies (18 atoms, 12 k-points, bands at 4 k-points): 4.1 min on 16 vCPUs (Intel Xeon)."]}}